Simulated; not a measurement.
{"formula": "SrRu2P2", "space_group": "I4/mmm", "property": "dilute substitutional solute", "of": {"solute": "Mn"}, "method": {"name": "r²SCAN supercell, relaxed in a fixed cell and corrected for its strain", "program": "dft", "known_error": "In pure non-magnetic metals, plain r²SCAN missed 22 measured heats of solution by 0.13 eV on average and up to 0.5, 32 changes of volume by 0.6 Å³ and up to 3.8, with transition metals' the worst, and 18 bindings with a vacancy by 0.07 eV and up to 0.2, and all three heats at saturation were 0.3 to 0.7 eV too high; no compound was checked."}, "notes": ["One atom of Mn took the place of one of Ru or P or Sr in a supercell of 60 atoms that repeats every 11.3 Å, and the atoms were relaxed in the fixed cell. Each of three unlike sites was calculated."], "caution": "Some of these results are doubtful; see the notes after them.", "values": {"replaces": "Ru", "heat_of_solution_from_its_element_eV": -0.25, "chemical_potential_of_the_replaced_atom_for_that_heat_from_its_element_eV": -1.13, "heat_of_solution_at_saturation_eV": 0.75, "change_of_volume_Å3_per_solute_atom": -2.1, "solute_moment_μB": 2.6}, "structure": {"cell": {"a": 4.032, "c": 11.32}, "sites": [["Sr", "2a", 0, 0, 0], ["Ru", "4d", 0, 0.5, 0.25], ["P", "4e", 0, 0, 0.3497]], "relaxed_in": "r²SCAN", "starting_structure": "a calculated one from the Materials Project"}, "ground_state": {"method": "r²SCAN", "program": "dft", "energy_above_hull_meV_per_atom": 0, "magnetic_order": "none"}, "notes_on_the_results": {"notes": ["Its heat of solution on Ru is −0.25 eV, counted from antiferromagnetic δ-Mn (space group Im-3m, lower in r²SCAN than its usual form), so dissolving it gives off heat. That is for the growth of the host that favours the solute most, with a chemical potential, counted from the element at 0 K, of −1.13 eV for Ru, in equilibrium with solid SrP from the Materials Project and solid RuP₂ from the Materials Project. The heat would be 0.62 eV on P and 0.86 eV on Sr, in the growth that favours each. So those differences needn't be site preferences. The Mn prefers the site of Ru to that of Sr by 1.78 eV where the host is grown poorest in Ru, the site of P to that of Ru by 0.26 eV where it is poorest in P, and the site of Ru to that of Sr by 0.44 eV where it is poorest in Sr. At saturation the heat on Ru is 0.75 eV, with chemical potentials, counted from the elements at 0 K, of −0.62 eV for Mn and −0.74 eV for Ru, in equilibrium with solid SrMn₂P₂ (structure by analogy). That heat depends on how stable solid SrMn₂P₂ really is, for which only a predicted structure was used. The higher the heat at saturation, the less dissolves.", "With the Mn on Ru, relaxing moves the nearest atoms: 4 P by 0.02 Å outwards. The Mn stays on the site, and as nearest neighbours has 4 P at 2.33 Å. By the cell's stress and the host's bulk modulus, each atom of Mn would shrink the crystal by 2.1 Å³, or 11% of a mean atom's volume. The Mn has a moment of 2.60 μB. A real solute's may fluctuate or be screened, which this calculation can't show, and its size and heat depend on it. The cell has a net moment of 2.04 μB, along the solute's.", "On P the Mn would change the volume by +2.4 Å³, has a moment of 3.86 μB, and has 4 Ru at 2.56 Å and 1 P at 2.70 Å. On Sr it would change the volume by −4.5 Å³, ends 0.98 Å off the site, has a moment of 4.17 μB, and has 2 P at 2.53 Å.", "No site between the atoms was calculated. Each cell was relaxed again after the Mn had been pushed 0.3 Å off its place, so that no symmetry could hold it. That lowered the cell's energy by 0.17 eV for the lone Mn on Sr, and the results above are for that form. A lower form may still have been missed. Zero-point motion and the entropy of vibrations are left out."]}, "run_times": {"this_property": ["Choice of a supercell: 3 s on 16 vCPUs (AMD EPYC).", "r²SCAN single point, 3 runs (5 atoms, 1,500 k-points): 13 to 15 s each on 4 vCPUs (AMD EPYC), summing to 43 s.", "r²SCAN single point, 8 runs (60 atoms, spin-polarised): from 29 s (16 k-points) to 10 min (5×5×5 k-mesh) on 16 vCPUs (AMD EPYC), summing to 23 min.", "r²SCAN relaxation in a fixed cell, 13 runs (60 atoms, 16 k-points): from 26 s (4 steps) to 2.6 min (spin-polarised, 6 steps) on 16 vCPUs (AMD EPYC), summing to 15 min.", "Together these used 10 vCPU-hours.", "Its runs, timed or not, include those on the perfect crystal, but not any shared ones behind its elements' energies and its competing phases."]}}